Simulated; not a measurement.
{"formula": "BSeF", "space_group": "R3m", "property": "electric field gradients and quadrupole couplings", "method": {"name": "r²SCAN+rVV10", "program": "dft", "known_error": "In our tests on 74 crystals, 83 quadrupole couplings of various elements lay typically 10% from the measured ones, and within 25% four times in five, though small ones can be far off."}, "notes": ["The gradients are for atoms at rest. Vzz is the tensor's principal value of largest size. A coupling is the size of eQVzz/h, for the isotope's tabulated quadrupole moment Q (Stone, IAEA, INDC(NDS)-0833, 2021).", "The remaining notes are on the crystal's structure and ground state.", "The gap in r²SCAN+rVV10 is typically 20 to 30% too narrow, by our tests."], "values": {"sites": {"B": {"Vzz_1e21_V_per_m2": -0.61, "asymmetry": 0.0, "Vzz_axis": "along c (towards a neighbouring F)", "isotope": "11B", "quadrupole_coupling_size_MHz": 0.601, "highest_NQR_line_MHz": 0.3}, "Se": {"Vzz_1e21_V_per_m2": -26.1, "asymmetry": 0.0}, "F": {"Vzz_1e21_V_per_m2": 15.0, "asymmetry": 0.0}}}, "structure": {"cell": {"a": 3.276, "c": 15.352}, "sites": [["B", "3a", 0, 0, 0], ["Se", "3a", 0, 0, 0.3932], ["F", "3a", 0, 0, 0.9127]], "relaxed_in": "r²SCAN+rVV10", "starting_structure": "a calculated one from the Alexandria database"}, "ground_state": {"method": "r²SCAN+rVV10", "program": "dft", "energy_above_hull_meV_per_atom": 30, "magnetic_order": "none"}, "notes_on_the_results": {"notes": ["By Löwdin's projections, B's p orbital along the axis of Vzz holds 0.58 electrons, and the two across it 0.74 each on average. These counts move charge from anions to cations, so they compare only between sites with like neighbours, and to about 0.03 electron. In our tests an imbalance of under 0.2 electron followed the gradient poorly."]}, "run_times": {"this_property": ["r²SCAN+rVV10 single point with electric field gradients (3 atoms, 864 k-points): 5 s on 4 vCPUs (AMD EPYC).", "r²SCAN+rVV10 single point (3 atoms, 864 k-points): 6 s on 4 vCPUs (AMD EPYC).", "Together these used 44 vCPU-seconds."]}}